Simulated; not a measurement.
{"formula": "Cs2ReI2Cl4", "space_group": "I4/mmm", "property": "magnetic ordering temperature, exchange couplings and magnons", "method": {"name": "r²SCAN+rVV10 fit to collinear orders' energies, with a classical Monte Carlo", "program": "The DFT code and UppASD 6.0.2", "known_error": "On insulators in our tests, it came within a quarter of the measured ordering temperature for 8 of 17, and was mostly too high."}, "notes": ["The couplings are from the energies of collinear orders, with the relaxed crystal held. 10 runs were made, in cells of up to 36 atoms. The k-meshes have 32 to 63 points.", "The magnons are from linear spin-wave theory without anisotropy.", "The Curie–Weiss temperature is much rougher than an ordering temperature, and can have the wrong sign where couplings compete.", "A coupling's neighbours are the number of such pairs that an atom of its first site has, on average.", "With the same couplings, quantum spins S would have mean-field and Curie–Weiss temperatures (S + 1)/S times as large as these classical ones.", "The values leave out spin–orbit coupling.", "The remaining notes are on the crystal's structure and ground state.", "Without a U, the gap in r²SCAN+rVV10 of a compound with moments on an open d shell can be several times too narrow.", "With spin–orbit coupling a gap in r²SCAN+rVV10 is usually too narrow, so it needn't be nearer the real one than the gap without.", "The magnetic orders were compared without spin–orbit coupling, which is strong on Re, and can change which is lowest.", "r²SCAN+rVV10 can choose the wrong magnetic order, or give one to a crystal that really has none."], "structure": {"cell": {"a": 7.815, "c": 9.826}, "sites": [["Cs", "4d", 0, 0.5, 0.25], ["Re", "2a", 0, 0, 0], ["I", "4e", 0, 0, 0.2785], ["Cl", "8h", 0.2142, 0.2142, 0]], "relaxed_in": "r²SCAN+rVV10", "starting_structure": "a calculated one from the Alexandria database"}, "values": {"neel_temperature_K": 42, "mean_field_temperature_K": 56, "curie_weiss_temperature_K": -66, "model_keeps_the_order": true, "magnon_bandwidth_meV": 9.9, "fastest_magnon_speed_km_per_s": 7.4, "slowest_magnon_speed_km_per_s": 5.8, "mean_spins_with_what_they_induce_μB": {"Re": 3.0}, "chief_couplings": [{"pair": "Re–Re", "distance_Å": 7.39, "neighbours": 8, "spins": "opposed", "J_meV": -1.96}, {"pair": "Re–Re", "distance_Å": 7.82, "neighbours": 4, "spins": "parallel", "J_meV": -0.23}, {"pair": "Re–Re", "distance_Å": 9.83, "neighbours": 2, "spins": "parallel", "J_meV": -0.21}]}, "ground_state": {"method": "r²SCAN+rVV10", "program": "dft", "energy_above_hull_meV_per_atom": 15, "magnetic_order": "antiferromagnetic"}, "notes_on_the_results": {"notes": ["They are fitted to E = −Σ J e·e over pairs of unit vectors, so a positive J favours parallel spins. There are 3 couplings, out to 9.8 Å, which take in those of longer bonds. The fit misses the energies by 0.02 meV per spin, where those energies span 16 meV per spin.", "All of one atom's couplings add up to: Re +14.4 meV. In such a sum each counts as positive where it favours this order. In the model, parallel spins lie 16 meV per spin above this order, with the structure held.", "In the model this order is stable against every small turn, so no spiral, canting or other order lies lower."]}, "run_times": {"this_property": ["r²SCAN+rVV10 single point, 8 runs (spin-polarised): from 81 s (18 atoms, 54 k-points) to 4.1 min (36 atoms, 36 k-points) on 4 vCPUs (Intel Xeon), summing to 19 min.", "r²SCAN+rVV10 single point, 2 runs (36 atoms, 32 k-points, spin-polarised): 57 to 68 s each on 16 vCPUs (Intel Xeon).", "UppASD, classical Heisenberg Monte Carlo temperature scan with the model's ground state and spin waves (2 spins and 14 couplings per cell, supercells of some thousands of spins): 22 s on 16 vCPUs (AMD EPYC).", "Together these used 1.9 vCPU-hours."]}}